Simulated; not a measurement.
{"formula": "K4Ce3S8", "space_group": "R-3m", "property": "effective masses", "method": {"name": "r²SCAN+rVV10 without spin–orbit coupling or phonons, as the bare bands' conductivity masses, averaged over each edge's carriers at 300 K", "program": "The DFT code and BoltzTraP2 26.3.1"}, "notes": ["A carrier's mass is the harmonic mean over directions.", "The distance to the next band is the least at one k-point, among the states within 0.1 eV of the edge.", "A density-of-states mass gives the effective density of states at 300 K, and can lie under the conductivity mass where a band isn't parabolic.", "Values are capped at 50 mₑ. A heavier mass is only rough, and the interpolation's noise can make it far too light.", "Coordinates of k are in the reciprocal axes of the conventional cell.", "The remaining notes are on the crystal's structure and ground state.", "r²SCAN leaves the 4f electron of trivalent Ce at the Fermi level, which can make an insulator a metal. A partly filled 4f shell has several states in r²SCAN, and a calculation can end in one that is up to 0.1 eV per atom above the lowest.", "The gap in r²SCAN+rVV10 is typically 20 to 30% too narrow, by our tests."], "caution": "Some of these results are doubtful; see the notes after them.", "structure": {"cell": {"a": 8.317, "c": 23.105}, "sites": [["K", "3a", 0, 0, 0], ["K", "3b", 0, 0, 0.5], ["K", "6c", 0, 0, 0.3574], ["Ce", "9d", 0.5, 0, 0.5], ["S", "6c", 0, 0, 0.2269], ["S", "18h", 0.1499, 0.8501, 0.1025]], "relaxed_in": "r²SCAN+rVV10", "starting_structure": "a calculated one from the Alexandria database"}, "values": {"electron_mass_mₑ": "over 50", "electron_masses_by_direction_mₑ": {"in the ab plane": "over 50", "along c": "over 50"}, "electron_density_of_states_mass_mₑ": 37, "effective_density_of_conduction_states_at_300_K_per_cm3": 5.7e+21, "conduction_bottom_at": "zone-boundary point k = (0, 0, 1.5)", "distance_to_the_next_conduction_band_eV": 0.0, "hole_mass_mₑ": 3.0, "hole_masses_by_direction_mₑ": {"in the ab plane": 2.1, "along c": 25}, "hole_density_of_states_mass_mₑ": 7.5, "effective_density_of_valence_states_at_300_K_per_cm3": 5.1e+20, "valence_top_at": "near k = (0.35, 0.35, 0)", "distance_to_the_next_valence_band_eV": 0.13}, "ground_state": {"method": "r²SCAN+rVV10", "program": "dft", "energy_above_hull_meV_per_atom": 103, "magnetic_order": "none"}, "notes_on_the_results": {"notes": ["Electrons, whose edge lies at the zone-boundary point k = (0, 0, 1.5): 130 mₑ in the ab plane and 6500 along c, with a harmonic mean of 190. Their density-of-states mass, with all bands and valleys, is 37.1 mₑ. At the edge's own wavevector, the next band lies 0.03 eV higher. Among the states within 0.1 eV of the edge, that vertical distance falls to zero.", "The conduction band may be cerium's 4f, which r²SCAN misplaces.", "The remaining notes are on the crystal's structure and ground state.", "Its Ce comes out tetravalent, with no moment, which is doubtful in a compound without N, O, F or Cl: in our tests Ce was trivalent in all 30 such compounds that had a gap and a measured structure, though most of their formulas ask for that. So the real crystal, if it exists, may have moments on Ce, and then a narrower gap or none, whatever the method's usual error."], "on_the_method": {"known_error": "We have no test on bands as narrow as its electrons' and holes', whose masses depend strongly on the functional, and whose real carriers often hop as small polarons."}}, "run_times": {"this_property": ["r²SCAN+rVV10 single point with band energies, 5 runs (15 atoms, 25 k-points): from 6 s (bands at 19 k-points) to 37 s (bands at 320 k-points) on 16 vCPUs (Intel Xeon), summing to 1.8 min.", "BoltzTraP2, band interpolation and Boltzmann transport (15 atoms, 22 bands, 199 irreducible k-points): 7 s on 4 vCPUs (Intel Xeon).", "Together these used 30 vCPU-minutes."]}}